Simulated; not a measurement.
{"formula": "Ca3Mg2Cu4", "space_group": "C2/m", "property": "Bader charges", "method": {"name": "r²SCAN, with Bader's analysis of the density", "program": "our DFT code", "known_error": "In our tests on over 100 crystals, our DFT code's and VASP's mean charges of an element differed by 0.01 e in the median, and by about 0.3 e at most, in perchlorates, where our DFT code's match a calculation with all the electrons."}, "notes": ["Sites are numbered by element in the order of the structure's list, and are given only where an element's atoms differ by 0.05 e or more.", "A Bader charge is not an oxidation state: in a salt it's usually smaller, and in an alloy it also counts how the atoms share the space.", "Our own script averages the atoms' charges, and gives any maximum of the density on a bond between two like atoms of a non-metal or metalloid to those atoms.", "Electrons between the atoms, as in an electride, count as an atom's unless the density has a maximum there."], "structure": {"cell": {"a": 10.59, "b": 4.287, "c": 8.778, "beta": 97.54}, "sites": [["Ca", "2a", 0, 0, 0], ["Ca", "4i", 0.3723, 0, 0.6199], ["Mg", "4i", 0.3233, 0, 0.2223], ["Cu", "4i", 0.0776, 0, 0.6196], ["Cu", "4i", 0.2646, 0, 0.9268]], "relaxed_in": "r²SCAN", "starting_structure": "a calculated one from the Alexandria database"}, "values": {"mean_charges_e": {"Ca": 1.32, "Mg": 1.16, "Cu": -1.57}, "charges_of_unlike_sites_e": {"Ca1": 1.38, "Ca2": 1.29, "Cu1": -1.67, "Cu2": -1.47}, "mean_basin_volumes_Å3": {"Ca": 16.1, "Mg": 11.6, "Cu": 31.5}}, "ground_state": {"method": "r²SCAN", "program": "our DFT code", "energy_above_hull_meV_per_atom": 39, "magnetic_order": "none"}, "run_times": {"this_property": ["Our DFT code, r²SCAN single point with Bader charges (9 atoms, 480 k-points): 14 s on 16 vCPUs (AMD EPYC)."]}}